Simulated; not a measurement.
{"formula": "C16H32In2N4", "space_group": "P-1", "property": "electric field gradients and quadrupole couplings", "method": {"name": "r²SCAN+rVV10", "program": "dft", "known_error": "In our tests on 74 crystals, 83 quadrupole couplings of various elements lay typically 10% from the measured ones, and within 25% four times in five, though small ones can be far off."}, "notes": ["The gradients are for atoms at rest. Vzz is the tensor's principal value of largest size. A coupling is the size of eQVzz/h, for the isotope's tabulated quadrupole moment Q (Stone, IAEA, INDC(NDS)-0833, 2021). A site's number counts its element's sites in the structure's order.", "Spin–orbit coupling is left out, which can move the gradients at and beside In. In our tests it moved some heavy elements' by next to nothing, and Bi's in Bi₂Se₃ by over half.", "Our tests had no ²H, and no ¹⁴N in a molecule. Where water or a CH₃, NH₃ or NH₄ group turns, a measured coupling is an average, and can be far smaller.", "The remaining notes are on the crystal's structure and ground state.", "In a crystal of molecules, the gap in r²SCAN+rVV10 was typically 35 to 45% narrower than by G₀W₀ in our tests."], "structure": {"cell": {"a": 5.505, "b": 8.05, "c": 11.516, "alpha": 85.32, "beta": 85.27, "gamma": 76.55}, "sites": [["N", "2i", 0.0023, 0.2118, 0.2808], ["N", "2i", 0.2035, 0.1084, 0.4319], ["H", "2i", 0.0353, 0.7069, 0.2676], ["H", "2i", 0.0441, 0.2575, 0.9837], ["H", "2i", 0.1505, 0.5332, 0.6621], ["H", "2i", 0.1097, 0.0335, 0.8459], ["H", "2i", 0.1105, 0.3303, 0.5321], ["H", "2i", 0.205, 0.4843, 0.8429], ["H", "2i", 0.2099, 0.3377, 0.0835], ["H", "2i", 0.253, 0.1136, 0.074], ["H", "2i", 0.3066, 0.8876, 0.9391], ["H", "2i", 0.3029, 0.0441, 0.6013], ["H", "2i", 0.3391, 0.867, 0.5131], ["H", "2i", 0.3651, 0.5823, 0.9338], ["H", "2i", 0.3899, 0.9025, 0.7878], ["H", "2i", 0.4447, 0.5863, 0.7818], ["H", "2i", 0.4272, 0.8234, 0.1183], ["H", "2i", 0.4831, 0.3024, 0.638], ["In", "2i", 0.2989, 0.7958, 0.2602], ["C", "2i", -0.0356, 0.3412, 0.3565], ["C", "2i", 0.1002, 0.7643, 0.8378], ["C", "2i", 0.1162, 0.2356, 0.0706], ["C", "2i", 0.0921, 0.2762, 0.4517], ["C", "2i", 0.1515, 0.066, 0.3263], ["C", "2i", 0.2327, 0.9065, 0.8528], ["C", "2i", 0.2893, 0.5932, 0.8482], ["C", "2i", 0.3632, -0.0025, 0.5149]], "relaxed_in": "r²SCAN+rVV10", "starting_structure": "a measured one from the Crystallography Open Database"}, "values": {"sites": {"N1": {"Vzz_1e21_V_per_m2": -4.11, "asymmetry": 0.25, "isotope": "14N", "quadrupole_coupling_size_MHz": 2.03, "highest_NQR_line_MHz": 1.65}, "N2": {"Vzz_1e21_V_per_m2": -4.52, "asymmetry": 0.14, "isotope": "14N", "quadrupole_coupling_size_MHz": 2.23, "highest_NQR_line_MHz": 1.75}, "H1": {"Vzz_1e21_V_per_m2": 0.82, "asymmetry": 0.0, "isotope": "2H", "quadrupole_coupling_size_MHz": 0.057, "highest_NQR_line_MHz": 0.043}, "H2": {"Vzz_1e21_V_per_m2": 2.78, "asymmetry": 0.03, "isotope": "2H", "quadrupole_coupling_size_MHz": 0.192, "highest_NQR_line_MHz": 0.145}, "H3": {"Vzz_1e21_V_per_m2": 2.88, "asymmetry": 0.12, "isotope": "2H", "quadrupole_coupling_size_MHz": 0.199, "highest_NQR_line_MHz": 0.155}, "H4": {"Vzz_1e21_V_per_m2": 2.83, "asymmetry": 0.04, "isotope": "2H", "quadrupole_coupling_size_MHz": 0.196, "highest_NQR_line_MHz": 0.148}, "H5": {"Vzz_1e21_V_per_m2": 2.92, "asymmetry": 0.11, "isotope": "2H", "quadrupole_coupling_size_MHz": 0.202, "highest_NQR_line_MHz": 0.157}, "H6": {"Vzz_1e21_V_per_m2": 2.74, "asymmetry": 0.02, "isotope": "2H", "quadrupole_coupling_size_MHz": 0.19, "highest_NQR_line_MHz": 0.143}, "H7": {"Vzz_1e21_V_per_m2": 2.8, "asymmetry": 0.03, "isotope": "2H", "quadrupole_coupling_size_MHz": 0.194, "highest_NQR_line_MHz": 0.147}, "H8": {"Vzz_1e21_V_per_m2": 2.76, "asymmetry": 0.03, "isotope": "2H", "quadrupole_coupling_size_MHz": 0.191, "highest_NQR_line_MHz": 0.144}, "H9": {"Vzz_1e21_V_per_m2": 2.72, "asymmetry": 0.03, "isotope": "2H", "quadrupole_coupling_size_MHz": 0.188, "highest_NQR_line_MHz": 0.143}, "H10": {"Vzz_1e21_V_per_m2": 2.65, "asymmetry": 0.09, "isotope": "2H", "quadrupole_coupling_size_MHz": 0.183, "highest_NQR_line_MHz": 0.141}, "H11": {"Vzz_1e21_V_per_m2": 2.64, "asymmetry": 0.08, "isotope": "2H", "quadrupole_coupling_size_MHz": 0.183, "highest_NQR_line_MHz": 0.14}, "H12": {"Vzz_1e21_V_per_m2": 2.81, "asymmetry": 0.03, "isotope": "2H", "quadrupole_coupling_size_MHz": 0.194, "highest_NQR_line_MHz": 0.147}, "H13": {"Vzz_1e21_V_per_m2": 2.8, "asymmetry": 0.03, "isotope": "2H", "quadrupole_coupling_size_MHz": 0.193, "highest_NQR_line_MHz": 0.146}, "H14": {"Vzz_1e21_V_per_m2": 2.75, "asymmetry": 0.03, "isotope": "2H", "quadrupole_coupling_size_MHz": 0.19, "highest_NQR_line_MHz": 0.144}, "H15": {"Vzz_1e21_V_per_m2": 0.86, "asymmetry": 0.04, "isotope": "2H", "quadrupole_coupling_size_MHz": 0.059, "highest_NQR_line_MHz": 0.045}, "H16": {"Vzz_1e21_V_per_m2": 0.83, "asymmetry": 0.1, "isotope": "2H", "quadrupole_coupling_size_MHz": 0.058, "highest_NQR_line_MHz": 0.045}, "In": {"Vzz_1e21_V_per_m2": 21.4, "asymmetry": 0.12, "Vzz_axis": "towards a neighbouring C", "isotope": "115In", "quadrupole_coupling_size_MHz": 399, "highest_NQR_line_MHz": 66.4}, "C1": {"Vzz_1e21_V_per_m2": -2.61, "asymmetry": 0.26}, "C2": {"Vzz_1e21_V_per_m2": 3.84, "asymmetry": 0.02}, "C3": {"Vzz_1e21_V_per_m2": 0.92, "asymmetry": 0.35}, "C4": {"Vzz_1e21_V_per_m2": -2.45, "asymmetry": 0.44}, "C5": {"Vzz_1e21_V_per_m2": -3.93, "asymmetry": 0.14}, "C6": {"Vzz_1e21_V_per_m2": 0.9, "asymmetry": 0.48}, "C7": {"Vzz_1e21_V_per_m2": 0.78, "asymmetry": 0.34}, "C8": {"Vzz_1e21_V_per_m2": 3.38, "asymmetry": 0.45}}}, "ground_state": {"method": "r²SCAN+rVV10", "program": "dft", "energy_above_hull_meV_per_atom": 194, "magnetic_order": "none"}, "notes_on_the_results": {"notes": ["By Löwdin's projections, In's p orbital along the axis of Vzz holds 0.47 electrons, and the two across it 0.71 each on average. These counts move charge from anions to cations, so they compare only between sites with like neighbours, and to about 0.03 electron. In our tests such counts followed large changes of a gradient, but not always those of about 10%.", "The remaining notes are on the crystal's structure and ground state.", "Its volume ends 6% smaller than in the measured structure from which it began. The calculation leaves out thermal and zero-point expansion."]}, "run_times": {"this_property": ["r²SCAN+rVV10 single point with electric field gradients (54 atoms, 96 k-points): 24 s on 16 vCPUs (AMD EPYC).", "r²SCAN+rVV10 single point (54 atoms, 96 k-points): 30 s on 16 vCPUs (AMD EPYC).", "Together these used 14 vCPU-minutes."]}}